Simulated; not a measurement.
{"formula": "Ba3SbP", "space_group": "Cmmm", "property": "refractive index and optical absorption", "method": {"name": "r²SCAN with spin–orbit coupling, by independent particles, with the shift that would give HSE06's gap without the coupling, and without excitons, local fields or phonons", "program": "dft"}, "notes": ["Optical spectrum by independent particles, in the DFT code with r²SCAN and spin–orbit coupling, on the structure that r²SCAN+rVV10 relaxed, without excitons, local fields or phonons. Each transition is smeared by 0.1 eV, which limits how well an onset is placed."], "caution": "Some of these results are doubtful; see the notes after them.", "values": {"refractive_index_at_589_nm": null, "onset_of_direct_absorption_at_1_per_μm_eV": null}, "structure": {"cell": {"a": 10.999, "b": 16.091, "c": 4.676}, "sites": [["Ba", "4i", 0, 0.3442, 0], ["Ba", "8q", 0.1899, 0.1176, 0.5], ["Sb", "2a", 0, 0, 0], ["Sb", "2c", 0.5, 0, 0.5], ["P", "4e", 0.25, 0.25, 0]], "relaxed_in": "r²SCAN+rVV10", "starting_structure": "a calculated one from the Alexandria database"}, "ground_state": {"method": "r²SCAN+rVV10", "program": "dft", "energy_above_hull_meV_per_atom": 86, "magnetic_order": "none"}, "notes_on_the_results": {"notes": ["Since the unshifted direct gap with the coupling is so narrow, none of the figures in these notes is given as a value.", "Every transition is moved up by 0.22 eV, which without the coupling would make the least direct gap 0.34 eV, as in HSE06. The coupling narrows r²SCAN's least direct gap by 0.06 eV, to 0.06 eV, which the shift makes 0.28 eV. It narrows r²SCAN's band gap by 0.06 eV, and the same change turns the 0.34 eV in HSE06 into 0.28 eV.", "Averaged over polarisations, absorption reaches 1 per μm (10⁴ cm⁻¹) at 0.28 eV, which is at the band gap of 0.28 eV, and 10 per μm at 1.68 eV. At 589 nm (2.10 eV) it is 17 per μm.", "Some polarisation reaches 1 per μm at 0.28 eV, and at 1.11 eV all of them do, a spread of 0.83 eV. By axis, it is first reached at 1.11 eV along a, 1.04 eV along b and 0.28 eV along c.", "Up to 7 eV, the mean ε₂, smoothed by 0.1 eV, has a peak of 9.6 at 3.0 eV.", "With the ions held, the mean permittivity is 13.56 in the static limit, for a long-wave index of 3.68 and a birefringence of 2.010. At 589 nm the mean refractive index is 3.11 (3.04 along a, 3.25 along b and 3.04 along c), with a birefringence of 0.218. That photon's energy lies above the direct gap, so the index there is the real part of a complex one, and can change fast with the wavelength. The mean index rises by 0.0216 from 656 to 486 nm, for an Abbe number of 97.6, which doesn't count, since the crystal absorbs at or near those wavelengths.", "Sunlight (AM1.5G) offers 69.0 mA/cm² above the band gap of 0.28 eV, of which a film 500 nm thick on a mirror, with no reflection at its front, absorbs 64.2. With only the radiative loss of a perfect absorber with that gap, the film's efficiency would be 3.8%.", "Without the coupling, by the same functional and shift, absorption would reach 1 per μm at 0.34 eV, which is at its band gap of 0.34 eV; the spread between polarisations would be 0.85 eV; at 589 nm the absorption would be 17 per μm and the index 3.11; the film's efficiency would be 6.2%.", "The shift exceeds the unshifted direct gap with the coupling, so the strength of the absorption near the edge is uncertain. With the coupling the unshifted direct gap is under 0.15 eV. In this sum one k-point at so narrow a gap stands for its whole cell of the mesh, or is missed, so the absorption near the edge and the permittivity can be out several times over.", "The remaining notes are on the crystal's structure and ground state.", "Another structure of this formula, one from Alexandria in space group P2_1/c, lies 56 meV per atom below the crystal.", "In r²SCAN+rVV10, a gap as narrow as this crystal's is often half the real one, or less."], "on_the_method": {"known_error": "Our tests don't cover a spectrum that fails its checks."}}, "run_times": {"this_property": ["r²SCAN single point, 2 runs (10 atoms): 9 s (32 k-points) and 13 s (96 k-points) on 4 vCPUs (AMD EPYC).", "r²SCAN single point with band energies (10 atoms, 72 k-points, bands at 72 k-points): 9 s on 16 vCPUs (AMD EPYC).", "r²SCAN single point with band energies (10 atoms, 72 k-points, bands at 4 k-points): 12 s on 4 vCPUs (AMD EPYC).", "HSE06 single point with band energies, 2 runs (10 atoms, 54 k-points): 18 s (bands at 4 k-points) and 27 s (bands at 5 k-points) on 32 vCPUs.", "r²SCAN+SOC single point with band energies (10 atoms, 40 k-points, with a search for the band edges over many further k-points): 22 s on 16 vCPUs (Intel Xeon).", "r²SCAN+SOC ground state and band symmetries (10 atoms, 96 k-points): 73 s on 16 vCPUs (AMD EPYC).", "r²SCAN+SOC single point with independent-particle optics (10 atoms, 150 k-points, 1,200-point k-mesh for the optics, 298 bands): 7.8 min on 16 vCPUs (AMD EPYC).", "r²SCAN single point with independent-particle optics (10 atoms, 150 k-points, 1,200-point k-mesh for the optics, 149 bands): 47 s on 16 vCPUs (Intel Xeon).", "r²SCAN single point with independent-particle optics (10 atoms, 96 k-points, 24-point k-mesh for the optics, 149 bands, k·p interpolation between the k-points): 42 s on 4 vCPUs (AMD EPYC).", "Together these used 3.2 vCPU-hours."]}}